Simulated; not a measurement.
{"material": "A free film of polar orthorhombic (Pca2₁) ZrO2 with (011) faces, 4 layers of cations thick, at its crystal's own lattice, with 3 × (H2O taken up) on each face of the cell, with 1 × (H⁺ taken off on the polarisation's positive face and H⁺ added on its negative one) in the cell", "series": ["A free film of polar orthorhombic (Pca2₁) ZrO2 with (011) faces, at its crystal's own lattice, with 3 × (H2O taken up) on each face of the cell, with 1 × (H⁺ taken off on the polarisation's positive face and H⁺ added on its negative one) in the cell. What changes is the thickness.", "A free film of a compound in the phase polar orthorhombic (Pca2₁) with (011) faces, 4 layers of cations thick, at its crystal's own lattice, with 3 × (H2O taken up) on each face of the cell, with 1 × (H⁺ taken off on the polarisation's positive face and H⁺ added on its negative one) in the cell. What changes is the compound."], "method": "Plane-wave PAW DFT in VASP 6.6.1, with static nuclei and a 600 eV cutoff, on a neutral periodic film of Zr8O22H12 with 14 Å of vacuum and a dipole correction. It was cut from the crystal's r²SCAN+rVV10 structure (indexed on a cell of 5.273, 5.062 and 5.085 Å at 90.0°, 90.0° and 90.0°), with a face of 5.273 × 7.175 Å at 90.0°. Energies are on a 2×1 k-mesh that is shifted off Γ. Levels are on a 2×2 one with Γ, which can miss a band's edge, and so are HSE06's energies, as differences from r²SCAN+rVV10's. One-shot HSE06 is HSE06's energy and levels on r²SCAN+rVV10's orbitals, without self-consistency. There is no vibrational energy, substrate or electrode. The learned potential PET-MAD, with an electrostatic term of ours, relaxed 1363 arrangements of a face on 1 cut of the crystal, with the inside held, and then 48 whole films. It also relaxed 8 starts made from the forms that like films take at another thickness or strain, in a smaller cell or in a like compound. This film comes from such a start. With steps from PET-MAD, r²SCAN+rVV10 relaxed 6 structures, and this is the lowest that keeps the phase. The others ended +0.07, +0.07, +0.10, +0.11 and +0.21 eV from it. No larger cell was searched, and no other phase unless this film or a like one fell into it. Every atom was free, with no symmetry. The other functionals' values are single points on that structure and on its crystal's. By our own marks, a film keeps its phase if at most a twentieth of its middle layers' bonds break, as few are new, and as vectors they lie within 0.35 Å of the crystal's on average. A bond that moves by over 1.2 Å counts as broken.", "known_errors": ["We have no measured energy for this sort of ending.", "The crystals' ionisation energies in HSE06, one-shot or self-consistent, against 9 from photoemission on oxides and GaN: 7% off on average (our mark is 10%), and 3 are too large in size; the changes between them are 71% off (mark 50%), and 24 of 27 go the right way. This missed our marks.", "A search with twice the effort, from another seed, found a lower form, by over 0.02 J/m², in 3 of 34 films with an ending or moved ions that keep their phase. The largest gain was 0.09 J/m², or 8% of their mean surface energy.", "The records give the forms so found, but a film with no such start may have missed as much.", "With hydrogen on the faces, the levels depend on which of several nearly tied arrangements is lowest. In 33 of our first 94 watered films with several forms, those within 0.1 eV of each other differed by over 0.5 eV in the vacuum's step, and by up to 1.9 eV, or 30% of an ionisation energy.", "In PBEsol, Quantum ESPRESSO's energies for each area differ from VASP's by 1.1% on average, in 82 of our bare films.", "On average over the 319 of our bare ZrO2 films that had both, one-shot HSE06 differs from self-consistent HSE06 by 0.2% in the energy for each area, +0.05 eV (+0.6%) in the ionisation energy and +0.12 eV (+2.4%) in the gap."], "doubts": ["Some of these results are doubtful; see the notes after them."], "thickness_at_the_crystal's_density_nm": 0.72, "r²SCAN+rVV10_phase": "Of the 31 bonds that its middle has as cut, it has broken 0, and it has made 0 new. As vectors they lie 0.17 Å from the crystal's. The coordination there is 6.7. So it keeps its phase.", "energies": {"about": "The film's energy over that of its crystal and the gases, for the area of its two faces, so it's their mean. The cell takes up 6 H2O, as free molecules at 0 K.", "surface_energy_J_per_m2": {"r²SCAN+rVV10": -0.132, "r²SCAN": -0.183, "PBEsol": -0.259, "LDA": -0.513, "one-shot HSE06": -0.088, "HSE06": -0.094}, "the_compound's_usual_phase": "monoclinic (P2₁/c)", "the_film's_energy_over_that_phase's_crystal_and_the_gases_meV_per_cation": {"r²SCAN+rVV10": -43.4, "r²SCAN": -58.1, "PBEsol": -100.6, "LDA": -262.8, "one-shot HSE06": 10.4, "HSE06": 7.2}, "its_own_crystal's_part_of_that_meV_per_cation": {"r²SCAN+rVV10": 34.8, "r²SCAN": 50.0, "PBEsol": 52.3, "LDA": 40.1, "one-shot HSE06": 62.4, "HSE06": 62.7}, "coverage": "7.93 × (H2O taken up) per nm²", "energy_of_the_change_from_the_bare_film_eV": {"for": "the whole cell", "r²SCAN+rVV10": -7.322, "r²SCAN": -6.457, "PBEsol": -6.321, "LDA": -8.565, "one-shot HSE06": -5.473, "HSE06": -5.478, "methods_agree_on_the_sign": "yes"}}, "r²SCAN+rVV10_stress": {"about": "The film's stress beyond its crystal's, as the mean of its two faces. It's positive where a face would shrink, and x is along the cell's first axis.", "surface_stress_N_per_m": {"xx": -0.43, "yy": 1.28, "xy": -0.05}}, "r²SCAN+rVV10_polarisation": {"the_crystal's_bound_charge_by_formal_charges": "0.91 e on each face of the cell (39 μC/cm²), positive on the bottom", "opposite_charge_of_the_moved_ions_e": 1, "cations'_mean_shift_against_the_anions_along_x_y_and_the_normal_A": {"in_the_crystal": [0.0, 0.205, -0.204], "in_the_film's_middle": [-0.009, 0.277, -0.232]}, "about_that_shift": "The film's is the crystal's, plus the mean change in each middle cation's offset from the centre of the 8 anions that are its nearest in the unstrained crystal.", "that_shift_in_the_middle_along_the_crystal's_as_percent_of_it": 125}, "levels_eV": {"the_top's_vacuum_over_the_bottom's": {"r²SCAN+rVV10": 0.75, "r²SCAN": 0.74, "PBEsol": 0.75, "LDA": 0.79, "HSE06": 0.72}, "about_the_edges": "Against the vacuum beside each face. The film's own edges are its last filled and first empty levels, wherever in the film they lie. The crystal's edges are those of the bulk, placed by the mean potential at the middle layers' cations, so they leave out surface states and confinement.", "the_film's_own_edges": {"r²SCAN+rVV10": {"top": {"ionisation_energy": 6.97, "electron_affinity": 2.27}, "bottom": {"ionisation_energy": 6.23, "electron_affinity": 1.52}, "gap": 4.71}, "one-shot HSE06": {"top": {"ionisation_energy": 7.73, "electron_affinity": 1.79}, "bottom": {"ionisation_energy": 6.99, "electron_affinity": 1.05}, "gap": 5.94}, "HSE06": {"top": {"ionisation_energy": 7.71, "electron_affinity": 1.88}, "bottom": {"ionisation_energy": 6.99, "electron_affinity": 1.16}, "gap": 5.83}}, "the_crystal's_edges": {"r²SCAN+rVV10": {"top": {"ionisation_energy": 6.92, "electron_affinity": 2.53}, "bottom": {"ionisation_energy": 6.17, "electron_affinity": 1.79}, "gap": 4.38}, "one-shot HSE06": {"top": {"ionisation_energy": 7.66, "electron_affinity": 2.06}, "bottom": {"ionisation_energy": 6.92, "electron_affinity": 1.31}, "gap": 5.61}, "HSE06": {"top": {"ionisation_energy": 7.66, "electron_affinity": 2.15}, "bottom": {"ionisation_energy": 6.94, "electron_affinity": 1.43}, "gap": 5.5}}}, "r²SCAN+rVV10_structure": {"about": "Coordinations are Hoppe's effective ones, with their weighted bond lengths. An anion's charge is Bader's, with its hydrogens'. A face's anions are those down to 1.2 Å under its outer layer of cations.", "space_group_within_0.05_A": "P1", "its_cut_leaves_two_like_faces": false, "the_crystal": {"coordination": 6.8, "bond_A": 2.148, "bader_charge_e": 2.68, "anions": ["4 O on 3 cations at 2.12 Å, -1.33 e", "4 O on 4 cations at 2.19 Å, -1.35 e"]}, "layers_of_cations_from_the_top": {"coordination": [6.3, 6.7, 6.6, 6.2], "bond_A": [2.13, 2.154, 2.156, 2.115], "bader_charge_e": [2.67, 2.68, 2.67, 2.68]}, "spacings_between_them_A": [1.689, 1.846, 1.645], "their_changes_from_the_crystal's_percent": [-5.8, 2.9, -8.3], "each_face's_anions_and_any_foreign_ones_inside": {"top": ["3 O on 3 cations at 2.11 Å, -1.31 e", "1 OH on 1 cation at 2.09 Å, -0.67 e", "2 OH on 2 cations at 2.22 Å, -0.71 e", "1 OH2 on 0 cations, -0.00 e", "1 OH2 on 1 cation at 2.28 Å, +0.01 e"], "bottom": ["1 O on 2 cations at 2.01 Å, -1.28 e", "2 O on 3 cations at 2.11 Å, -1.32 e", "2 OH on 1 cation at 2.07 Å, -0.69 e", "1 OH on 3 cations at 2.28 Å, -0.70 e", "1 OH2 on 1 cation at 2.21 Å, -0.01 e"]}, "cell_A": [[5.273, 0.0, 0.0], [0.0, 7.175, 0.0], [0.0, 0.0, 24.6]], "fractional_positions": {"H": "0.4592 0.6254 0.7156; 0.5918 0.1042 0.7050; 0.8850 0.3540 0.7049; 0.7550 0.5986 0.7038; 0.0739 0.4840 0.6760; 0.8199 0.9931 0.6440; 0.1691 0.9371 0.6336; 0.6178 0.2199 0.3513; 0.6238 0.9028 0.3341; 0.2938 0.7970 0.3303; 0.8633 0.7678 0.3168; 0.0295 0.4901 0.2844", "O": "0.9862 0.4685 0.7109; 0.5983 0.6782 0.6953; 0.6674 0.1953 0.6812; 0.3521 0.9596 0.6369; 0.2667 0.4990 0.6178; 0.8554 0.8980 0.6163; 0.7382 0.4612 0.6018; 0.1203 0.2081 0.5681; 0.2325 0.7615 0.5440; 0.6193 0.1359 0.5412; 0.7412 0.7216 0.5308; 0.3668 0.4642 0.4980; 0.8871 0.3595 0.4757; 0.2606 0.0201 0.4691; 0.7540 0.9707 0.4533; 0.1241 0.7249 0.4236; 0.6200 0.5797 0.4107; 0.2419 0.2661 0.3952; 0.7504 0.2262 0.3782; 0.3342 0.9222 0.3425; 0.8148 0.8946 0.3293; 0.0101 0.5615 0.3170", "Zr": "0.4681 0.2439 0.6093; 0.5260 0.7118 0.6043; 0.0247 0.4912 0.5461; 0.9601 0.9869 0.5302; 0.4685 0.7453 0.4672; 0.5267 0.2485 0.4591; 0.9774 0.4873 0.3976; 0.0505 0.0137 0.3949"}}, "notes_on_the_results": {"doubts": ["Some of its molecules are on no cation, and can turn at little cost, so its levels and the vacuum's step are those of just one of many nearly tied arrangements.", "The bare film leaves this phase, so the energy of the change from it includes that, and is only rough. "]}, "run_times": ["a crystal's r²SCAN+rVV10 relaxation in VASP, with steps from PET-MAD, 10 runs (12 to 24 atoms): 274 to 1,537 s each on 16 vCPUs (AMD EPYC, Intel Xeon).", "a search of the faces with the learned potential PET-MAD, 5 runs (24 to 42 atoms): 180 to 844 s each on 16 vCPUs (AMD EPYC).", "a film's r²SCAN+rVV10 relaxation in VASP, with steps from PET-MAD, 6 runs (42 atoms): 272 to 629 s each on 16 vCPUs (AMD EPYC, Intel Xeon).", "relaxations with the learned potential PET-MAD, 4 runs (24 to 42 atoms): 25 to 44 s each on 8 vCPUs (AMD EPYC, Intel Xeon).", "a film's single points in VASP, in r²SCAN+rVV10, r²SCAN, PBEsol and the LDA, with Bader's charges by critic2 (42 atoms): 325 s on 16 vCPUs (Intel Xeon).", "a film's one-shot HSE06 single point in VASP, after one in r²SCAN+rVV10, 2 runs (24 to 42 atoms): 180 to 324 s each on 16 vCPUs (AMD EPYC).", "a film's HSE06 single point in VASP, after one in r²SCAN+rVV10 (42 atoms): 1,527 s on 32 vCPUs (AMD EPYC).", "a crystal's single points in VASP, in r²SCAN+rVV10, r²SCAN, PBEsol and the LDA, with Bader's charges by critic2 (12 atoms): 174 s on 8 vCPUs (AMD EPYC).", "a crystal's one-shot HSE06 single point in VASP, after one in r²SCAN+rVV10, 3 runs (12 atoms): 171 to 197 s each on 8 vCPUs (AMD EPYC).", "a crystal's HSE06 single point in VASP, after one in r²SCAN+rVV10, 3 runs (12 atoms): 850 to 1,197 s each on 32 vCPUs (AMD EPYC).", "a crystal's single points in VASP, in r²SCAN+rVV10, r²SCAN, PBEsol and the LDA, with Bader's charges by critic2, 2 runs (12 atoms): 179 to 240 s each on 16 vCPUs (AMD EPYC).", "a film's r²SCAN+rVV10 relaxation in VASP, with steps from PET-MAD, 6 runs (24 atoms): 360 to 2,162 s each on 8 vCPUs (AMD EPYC, Intel Xeon).", "a film's single points in VASP, in r²SCAN+rVV10, r²SCAN, PBEsol and the LDA, with Bader's charges by critic2 (24 atoms): 341 s on 8 vCPUs (AMD EPYC).", "a film's HSE06 single point in VASP, after one in r²SCAN+rVV10 (24 atoms): 1,312 s on 16 vCPUs (AMD EPYC).", "a crystal's r²SCAN+rVV10 relaxation in VASP, with steps from PET-MAD, 2 runs (12 atoms): 330 to 446 s each on 8 vCPUs (Intel Xeon).", "a molecule's r²SCAN+rVV10 relaxation in VASP, and its single points in the other functionals (3 atoms): 457 s on 16 vCPUs (AMD EPYC)."]}